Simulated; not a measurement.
{"formula": "CeIr2Si2", "space_group": "I4/mmm", "property": "surface energy and work function", "of": {"face": "(1 0 3)", "termination": "Ir, with Si at 0.32 Å beneath it as cut", "pattern": "1 of 2 that end so"}, "method": {"name": "r²SCAN on a slab", "program": "dft", "known_error": "In our r²SCAN tests on four faces of Fe and Ni, work functions were 0.25 to 1.0 eV too low, and Fe's mean surface energy matched measurement; other magnets' are untested."}, "notes": ["The slab was started in the crystal's magnetic order, and no other was tried at the face.", "Its f electrons can settle in other orbitals than the crystal's, which isn't checked directly. In our tests that moved a metal's surface energy by about 0.1 J/m², and made an oxide's far too high.", "The surface stress is rough: in our test on one face of a metal, it went from 0.8 to 1.9 N/m with the mesh and the thickness.", "The moments are sizes, for each element's outermost atoms, however deep those lie. Each is within a sphere whose radius is about 0.4 of its atom's shortest bond, so a change in that bond at the face changes the value by that alone.", "The slab is bare and stoichiometric. A learned potential (PET-OMat) chose its cut and starting positions, from which r²SCAN relaxed it. A reconstruction may have been missed, and no other thickness was tried.", "The values leave out spin–orbit coupling.", "The remaining notes are on the crystal's structure and ground state.", "r²SCAN leaves the 4f electron of trivalent Ce at the Fermi level, which can make an insulator a metal. A partly filled 4f shell has several states in r²SCAN, and a calculation can end in one that is up to 0.1 eV per atom above the lowest.", "r²SCAN can give a metal moments that are too large, or that the real one lacks, and can choose the wrong order."], "structure": {"cell": {"a": 4.098, "c": 10.125}, "sites": [["Ce", "2a", 0, 0, 0], ["Ir", "4d", 0, 0.5, 0.25], ["Si", "4e", 0, 0, 0.3753]], "relaxed_in": "r²SCAN", "starting_structure": "a measured one from the Crystallography Open Database", "slab": {"atoms": 40, "thickness_A": 10.4, "surface_cell": {"a": 8.2, "b": 8.22, "gamma": 75.6}}}, "values": {"surface_energy_J_per_m2": 1.68, "work_function_eV": 3.83, "tensile_surface_stress_averaged_over_directions_N_per_m": -1.2, "outer_atoms_move_out_from_slab_middle_A": {"Ir": -0.4}, "moment_within_spheres_of_topmost_atoms_μB": {"Ce": 0.97}, "their_moment_within_spheres_in_the_crystal_μB": {"Ce": 0.76}}, "ground_state": {"method": "r²SCAN", "program": "dft", "energy_above_hull_meV_per_atom": 0, "magnetic_order": "antiferromagnetic"}, "notes_on_the_results": {"notes": ["The cut breaks 18.4 Ce–Ir (3.26 Å), 12.3 Ce–Si (3.16 Å), 6.1 Ir–Ir (2.90 Å), 6.1 Ir–Si (2.41 Å) and 3.1 Si–Si (2.52 Å) bonds per nm², for the two new faces together.", "Another cut of this face gives 1.67 J/m²."]}, "run_times": {"this_property": ["The learned potential PET-OMat, first guess at the structure, which DFT may not use (20 atoms): 9 s on 4 vCPUs (AMD EPYC).", "The learned potential PET-OMat, screening and relaxations of candidate slabs, 4 runs: from 46 s (at most 129 atoms, 3 faces) to 1.7 min (at most 96 atoms, 7 faces) on 16 vCPUs, summing to 4.8 min.", "r²SCAN relaxation in a fixed cell, 6 runs (spin-polarised, cell with vacuum): from 2.1 min (60 atoms, 20 k-points, 5 steps) to 8.6 min (40 atoms, 35 k-points, 5 steps) on 16 vCPUs, summing to 26 min.", "r²SCAN single point, 9 runs (spin-polarised): from 2.4 min (40 atoms, 49 k-points, cell with vacuum) to 35 min (60 atoms, 42 k-points, cell with vacuum) on 16 vCPUs, summing to 90 min.", "Together these used 32 vCPU-hours.", "These runs were for 6 cuts of its faces together."]}}